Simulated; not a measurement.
{"material": "amorphous Hf₅₅Zr₄₅ oxide", "nominal_atomic_percent": {"Hf": 18.33, "O": 66.67, "Zr": 15.0}, "how_its_cells_were_made": "The learned potential PET-MAD-S 1.6 cooled 6 melts of about 100 atoms (starting temperature 4200 to 4400 K) at 93 to 98 K/ps, with its pressure corrected to DFT's, to 45% of their starting temperature, and then to 300 K in a few ps. VASP, in r²SCAN+rVV10 without spin, then relaxed each glass's atoms and volume at 0 K. Springs kept the hot anions from pairing. So fast a quench leaves more disorder than a real glass has, and the composition may really crystallise or unmix.", "cell": "Number 1 of 6. One cell's values scatter about the glass's.", "atoms_in_the_cell": {"Hf": 18, "O": 66, "Zr": 15}, "structure": {"method": "A learned potential's quench, last relaxed in r²SCAN+rVV10 by our DFT code.", "cubic_cell_side_angstrom": 10.699, "positions_angstrom": {"Hf": [[2.29, 10.67, 2.34], [6.37, 4.05, 8.61], [3.93, 7.44, 8.08], [2.78, 7.85, 3.89], [4.12, 5.27, 0.01], [8.9, 9.43, 4.87], [2.22, 3.38, 1.93], [7.09, 7.22, 8.82], [0.21, 8.75, 0.3], [8.59, 4.37, 0.42], [4.69, 2.26, 3.43], [5.4, 5.35, 2.87], [9.13, 5.3, 6.76], [9.51, 10.1, 8.26], [6.05, 7.41, 5.6], [5.54, 9.84, 3.44], [7.98, 7.09, 2.27], [7.92, 1.8, 3.13]], "O": [[2.12, 3.65, 8.52], [0.43, 6.88, 10.55], [9.49, 5.75, 1.84], [6.31, 1.95, 7.71], [2.36, 9.66, 0.34], [5.39, 5.97, 9.0], [10.3, 4.1, 9.79], [5.43, 3.94, 4.34], [3.81, 0.49, 3.9], [3.74, 9.05, 2.43], [0.35, 10.07, 1.85], [7.01, 5.39, 1.45], [9.48, 1.37, 8.17], [5.81, 8.37, 7.48], [6.72, 6.51, 3.9], [4.26, 4.11, 1.71], [6.96, 9.11, 4.88], [3.86, 1.12, 9.66], [3.58, 1.66, 1.66], [7.58, 4.01, 7.0], [3.28, 7.02, 10.02], [8.95, 8.19, 0.82], [6.3, 0.96, 4.08], [4.3, 9.22, 9.23], [4.56, 8.61, 4.75], [2.94, 3.3, 3.76], [3.61, 2.31, 5.91], [1.46, 7.43, 2.42], [0.73, 1.49, 10.28], [9.3, 7.79, 3.71], [4.21, 0.27, 7.22], [9.12, 0.29, 3.85], [7.66, 6.75, 6.78], [7.22, 3.1, 10.25], [4.46, 6.42, 6.36], [8.16, 0.55, 1.53], [10.1, 3.43, 6.9], [9.85, 5.29, 4.96], [3.76, 6.01, 3.92], [7.9, 10.68, 6.77], [10.13, 9.18, 6.49], [1.09, 1.71, 2.3], [0.61, 9.19, 8.91], [1.73, 4.44, 5.81], [6.59, 0.35, 9.75], [8.75, 2.67, 4.78], [6.27, 8.07, 10.49], [4.74, 3.46, 9.82], [8.03, 8.98, 8.88], [2.61, 8.95, 7.2], [0.99, 1.52, 5.29], [1.84, 1.08, 7.76], [9.16, 2.88, 1.7], [7.94, 5.45, 9.31], [1.25, 7.18, 5.08], [2.19, 6.43, 7.85], [4.65, 6.67, 1.42], [9.57, 10.33, 10.35], [0.78, 4.36, 3.04], [4.71, 4.07, 7.31], [5.44, 10.45, 1.19], [1.89, 9.76, 4.22], [10.38, 6.39, 7.85], [6.84, 8.78, 2.28], [6.22, 2.45, 2.05], [2.21, 4.68, 0.3]], "Zr": [[3.69, 4.51, 5.54], [10.18, 1.09, 1.1], [7.52, 9.7, 0.4], [6.03, 10.53, 7.91], [1.1, 5.53, 9.4], [0.1, 6.26, 3.32], [8.23, 2.11, 6.66], [5.46, 1.7, 0.26], [2.6, 0.46, 5.69], [0.93, 7.78, 6.94], [2.6, 10.32, 9.03], [0.46, 2.54, 8.61], [4.36, 8.52, 0.53], [0.4, 3.37, 4.89], [3.75, 2.41, 7.98]]}}, "density": {"method": "The volume that VASP's r²SCAN+rVV10 gave after the learned potential's quench.", "known_error": "It was 4% from the measured density (root mean square) in 45 oxide glasses and dense films.", "g_per_cm3": 7.64}, "thermal_conductivity": {"method": "Calculated by the harmonic theory of Allen and Feldman, in r²SCAN+rVV10 without spin, by our plane-wave PAW DFT code. That relaxed the cell's atoms again at its volume, to 0.003 eV/Å, and found its force constants by perturbation theory, at 500 eV and Γ. They were interpolated to 4×4×4 wavevectors, with the long-ranged forces of the Born charges. A mode's diffusivity sums its couplings to the others by the heat flux, and we gave that sum's delta function a Gaussian's standard deviation of 1.1 meV, which is four spacings of the lower half of the modes. The modes have Bose–Einstein statistics, and the structure is frozen at every temperature. Anharmonicity, the long free paths of sound waves, any electrons' heat and a film's interfaces are left out.", "known_error": "It usually reads low, and it failed its check on films. For about 55 bulk oxide glasses at room temperature, it gave a median 0.8 of the measured value, and 0.65 to 1.1 for eight in ten. About a quarter of those were measured as diffusivities, which we multiplied by our own heat capacities. For 19 oxide and nitride films the median was 0.8 too, but that range was 0.5 to 1.6, and it predicted the changes between one laboratory's films no better than assuming none. In–Zn and In–Ga–Zn oxides read 0.45 to 0.75, and no oxide of Hf or Zr could be checked. Other temperatures are nearly unchecked, and the cold values can be much lower still, as Si₃N₄'s was at 100 K.", "at_300_k_w_per_m_k": 0.862, "along_x_y_and_z_at_300_k_w_per_m_k": [0.827, 0.931, 0.829], "by_temperature_w_per_m_k": {"100 K": 0.418, "150 K": 0.585, "200 K": 0.71, "250 K": 0.799, "300 K": 0.862, "400 K": 0.94, "500 K": 0.983, "600 K": 1.01}}, "dielectric_response": {"method": "Perturbation theory in r²SCAN+rVV10 by our DFT code, on a shifted 2×2×2 mesh, with the ions' part from the harmonic modes at Γ. One soft mode can dominate that part in a cell.", "known_error": "These weren't themselves checked against measurements. In 356 oxide cells both constants were a median 2% above those of a method in VASP, whose static constant erred by about 25% against measured oxides. That one was 1.6 to 1.8 times too high for five of nine films with much La or Zr, and only 0.4 to 0.6 of the four highest measured constants, those of Nb₂O₅, SrTa₂O₆, LaLuO₃ and a bismuth borate.", "electronic_dielectric_constant": 4.53, "static_dielectric_constant": 22.6, "mean_born_charges_e": {"Hf": 5.01, "O": -2.53, "Zr": 5.12}}, "run_times": ["r²SCAN+rVV10 relaxation, perturbation theory with a field and Allen–Feldman sums in our DFT code (99 atoms): 752 s on 16 vCPUs (AMD EPYC)."]}